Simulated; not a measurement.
{"formula": "Ba2YUO6", "space_group": "I4/m", "property": "relaxed structure and formation energy", "method": {"name": "r²SCAN+U (U = 1 eV on uranium)", "program": "dft", "known_error": "On oxides and halides of Ce and uranium in our tests, it missed measured formation enthalpies by 0.04 eV per atom on average."}, "notes": ["A learned potential took the relaxation's first steps, and DFT finished it. No distortion of lower symmetry was looked for, except any that an order of spins or orbitals brings, so the crystal may be unstable against one.", "The values with spin–orbit coupling rest on a further run, with no atom moved and the spins started along c. All the others leave it out.", "The hull is built from a list of measured and predicted phases of these elements, in the same method. Most of those were relaxed by a learned potential and then loosely by DFT, which in a few left the potential's cell as it was.", "The energies of the metals with a U, and of O₂, F₂ and Cl₂, each have a shift that is fitted to measured formation enthalpies.", "A label such as O1 counts that element's sites, in the structure's order.", "The moments on uranium are the spins alone, without the orbital moment, which opposes the spin and is usually as large or larger. The real moments on uranium, and their order, may be quite different, or they may vanish.", "Uranium has no stable isotope, so this crystal is radioactive.", "The formation energy isn't corrected for spin–orbit coupling.", "In our tests on UO₂, CeO₂ and CeF₃, the gap in r²SCAN+U was about 1 to 3 eV too narrow (against the measured gaps in Chen and Kaltsoyannis, J. Phys. Chem. C 126, 11426, 2022; Lukens et al., Chemical Science, 2023; and Itoh et al., Journal of Luminescence, 2009).", "With spin–orbit coupling a gap in r²SCAN+U is usually too narrow, so it needn't be nearer the real one than the gap without.", "r²SCAN+U can choose the wrong magnetic order, or give one to a crystal that really has none."], "caution": "Some of these results are doubtful; see the notes after them.", "values": {"formation_energy_eV_per_atom": -3.604, "energy_above_hull_meV_per_atom": 0, "band_gap_eV": 2.74, "gap_is_direct": true, "least_direct_gap_eV": 2.74, "density_g_per_cm3": 7.03, "volume_Å3_per_atom": 16.49, "magnetic_order": "ferromagnetic", "kind_of_order_is_decided_in_this_method": false, "net_moment_μB_per_formula_unit": 1.0, "band_gap_with_spin_orbit_eV": 2.53, "dimensions_of_bonding": 3, "is_polar": false, "nearest_neighbours_Å": {"U–O": 2.16, "Y–O": 2.25, "Ba–O": 2.79}, "neighbours": {"Ba": "12 O (4 at 2.79, 4 at 3.06 and 4 at 3.42 Å) [distorted BaO₁₂ cuboctahedron]", "Y": "6 O (2 at 2.25 and 4 at 2.26 Å) [YO₆ octahedron]", "U": "6 O at 2.16 Å [UO₆ octahedron]", "O1": "1 U at 2.16 Å, 1 Y at 2.25 Å and 4 Ba at 3.06 Å", "O2": "1 U at 2.16 Å, 1 Y at 2.26 Å and 4 Ba (2 at 2.79 and 2 at 3.42 Å)"}, "shortest_distances_of_other_pairs_Å": {"Ba–Y": 3.77, "Ba–U": 3.77}, "lowest_mixture_of_other_formulas": [{"formula": "Ba2U2O7", "space_group": "Imma", "share_of_atoms": 0.367, "formation_energy_eV_per_atom": -3.538, "structure_is_from": "the Materials Project"}, {"formula": "BaY2O4", "space_group": "Pnma", "share_of_atoms": 0.35, "formation_energy_eV_per_atom": -3.67, "structure_is_from": "the Materials Project"}, {"formula": "Ba3UO6", "space_group": "P2_1/c", "share_of_atoms": 0.167, "formation_energy_eV_per_atom": -3.296, "structure_is_by_analogy": true}, {"formula": "Ba2UO4", "space_group": "Pbam", "share_of_atoms": 0.117, "formation_energy_eV_per_atom": -3.29, "structure_is_from": "Alexandria"}], "energy_above_that_mixture_meV_per_atom": -89}, "structure": {"cell": {"a": 6.117, "c": 8.814}, "sites": [["Ba", "4d", 0, 0.5, 0.25], ["Y", "2a", 0, 0, 0], ["U", "2b", 0, 0, 0.5], ["O", "4e", 0, 0, 0.2554], ["O", "8h", 0.2042, 0.3078, 0]], "relaxed_in": "r²SCAN+U (U = 1 eV on uranium)", "before_relaxation": {"source": "a calculated one from the Alexandria database", "space_group": "I4/m", "cell": {"a": 6.169, "c": 8.878}, "sites": [["Ba", "4d", 0, 0.5, 0.25], ["Y", "2a", 0, 0, 0], ["U", "2b", 0, 0, 0.5], ["O", "4e", 0, 0, 0.2561], ["O", "8h", 0.2065, 0.3072, 0]]}}, "notes_on_the_results": {"notes": ["One compound that might be among its lowest competing phases, Ba₁₇U₁₁O₄₂ (from the Materials Project, space group P-1, with 70 atoms in its primitive cell), went uncalculated, so the energy above the hull may be too low.", "The lowest orders that were compared lie within 1 meV per magnetic atom of each other, so in this method the crystal would order only below about 10 K, if at all, unless other pairs of spins couple more strongly.", "Through its 12 O, Ba shares faces with 6 Ba, 4 Y and 4 U, and corners with 12 Ba. Through its 6 O, Y shares faces with 8 Ba, and corners with 6 U. Through its 6 O, U shares faces with 8 Ba, and corners with 6 Y.", "The formation energy is relative to bcc Ba, hcp Y (ferromagnetic in r²SCAN, unlike the real metal; the moments lower that metal by about 40 meV per Y atom), uranium's fitted energy and O₂'s fitted energy.", "Learned potentials relaxed some other structures of this formula and put them higher, and DFT didn't calculate them, so one may still be lower. The nearest is in space group Fm-3m, and is estimated to lie about 25 meV per atom higher.", "The relaxed crystal is itself among the listed phases, one from Alexandria.", "The magnetic order is undecided, since the lowest states are too close to rank with confidence.", "Occupations of the f shells' natural orbitals, out of 1 for each spin, with U = 1 eV on uranium: U, majority 1.00, 0.23 × 3, 0.08 × 3 and minority 0.18 × 3, 0.08 × 3, 0.00. These 5f orbitals are found without spin–orbit coupling, which would mix them, so the real states are combinations of them.", "The electrons with a U may settle in several states, and this is the lowest that a search found in this cell.", "The band gap is direct, at the zone-boundary point k = (0.5, 0, 0.5). Both edges of the gap belong to the majority spin. The valence bands are as high at the zone-boundary point k = (0.5, 0.5, 0.5), to within 0.01 eV. Here k is in the reciprocal axes of the conventional cell."]}, "run_times": {"relaxation_and_ground_state": ["The learned potential PET-OMat, first guess at the structure, which DFT may not use (10 atoms): 9 s on 4 vCPUs (AMD EPYC).", "r²SCAN+U single point, 9 runs: from 10 s (10 atoms, 4×4×4 k-mesh, light settings) to 1.8 min (10 atoms, 6×6×6 k-mesh, spin-polarised) on 4 vCPUs (Intel Xeon), summing to 6.9 min.", "r²SCAN+U single point, 2 runs (20 atoms, spin-polarised): 34 s (32 k-points, light settings) and 58 s (108 k-points) on 16 vCPUs (Intel Xeon).", "r²SCAN+U search for the lowest filling of the orbitals, 2 runs (10 atoms, 16 k-points, spin-polarised, light settings): 20 to 60 s each on 4 vCPUs (Intel Xeon).", "r²SCAN+U relaxation (10 atoms, 4×4×4 k-mesh, spin-polarised, 5 steps): 2.7 min on 4 vCPUs (Intel Xeon).", "r²SCAN+U single point with band energies, 3 runs (10 atoms, 6×6×6 k-mesh, spin-polarised): from 10 s (bands at 37 k-points) to 24 s (bands at 30 k-points) on 16 vCPUs, summing to 51 s.", "r²SCAN+U single point with band energies (10 atoms, 4×4×4 k-mesh, bands at 15 k-points, spin-polarised): 33 s on 4 vCPUs (Intel Xeon).", "r²SCAN+U+SOC single point with band energies, 2 runs (10 atoms, 4×4×4 k-mesh): 43 s (bands at 15 k-points) and 52 s (with a search for the band edges over many further k-points) on 16 vCPUs.", "Together these used 1.8 vCPU-hours."]}}